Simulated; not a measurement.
{"formula": "YRu2RhB2", "space_group": "Cmmm", "property": "surface energy and work function", "of": {"face": "(1 1 0)", "terminations": ["B, with RuRh at 0.83 Å beneath it as cut", "YRu, with B at 1.56 Å beneath it as cut"]}, "method": {"name": "r²SCAN on a slab", "program": "dft", "known_error": "In our r²SCAN tests, work functions were 0.2 eV too low on average and up to 0.7 (37 faces of 16 crystals), and five elements' mean surface energies within 21% of measurement; compounds' are untested."}, "notes": ["The surface stress is rough: in our test on one face of a metal, it went from 0.8 to 1.9 N/m with the mesh and the thickness.", "The cut breaks 18.3 Y–B (3.07 to 3.21 Å), 12.2 Ru–B (2.17 Å), 12.2 Y–Rh (3.15 Å), 12.2 Y–Ru (3.11 Å), 6.1 Ru–Rh (2.73 Å) and 6.1 Ru–Ru (2.77 Å) bonds per nm², for the two new faces together.", "The slab's two sides differ, so its energy and stress are their means, and any pair of numbers is in the order of the terminations.", "The slab is bare and stoichiometric. A learned potential (PET-OMat) chose its cut and starting positions, from which r²SCAN relaxed it, with its middle held. A reconstruction may have been missed, and no other thickness was tried."], "structure": {"cell": {"a": 5.544, "b": 9.396, "c": 3.009}, "sites": [["Y", "2a", 0, 0, 0], ["Ru", "4f", 0.25, 0.25, 0.5], ["Rh", "2c", 0.5, 0, 0.5], ["B", "4i", 0, 0.3266, 0]], "relaxed_in": "r²SCAN", "starting_structure": "a calculated one, made by putting other elements into a structure from the Materials Project or the Crystallography Open Database and relaxing it with the learned potential PET-OMat", "slab": {"atoms": 18, "thickness_A": 14.3, "surface_cell": {"a": 3.01, "b": 5.45, "gamma": 90.0}}}, "values": {"mean_surface_energy_J_per_m2": 2.32, "work_function_eV": [5.28, 3.95], "mean_tensile_surface_stress_averaged_over_directions_N_per_m": 0.3, "outer_atoms_move_out_from_slab_middle_A": [{"B": -0.53}, {"Ru": 0.05, "Y": -0.37}]}, "ground_state": {"method": "r²SCAN", "program": "dft", "energy_above_hull_meV_per_atom": 4, "magnetic_order": "none"}, "run_times": {"this_property": ["The learned potential PET-OMat, first guess at the structure, which DFT may not use (6 atoms): 13 s on 4 vCPUs (AMD EPYC).", "The learned potential PET-OMat, screening and relaxations of candidate slabs, 3 runs (at most 112 atoms): from 53 s (1 face) to 3.2 min (12 faces) on 16 vCPUs (AMD EPYC), summing to 5.3 min.", "r²SCAN relaxation in a fixed cell, 2 runs (18 atoms, 84 k-points, cell with vacuum, 6 steps): 60 s to 2.1 min each on 4 vCPUs (Intel Xeon 6975P-C).", "r²SCAN relaxation in a fixed cell, 2 runs (cell with vacuum): 47 s (30 atoms, 49 k-points, 6 steps) and 85 s (60 atoms, 28 k-points, 7 steps) on 16 vCPUs (Intel Xeon).", "r²SCAN single point, 5 runs: from 28 s (6 atoms, 2,520 k-points) to 3.9 min (18 atoms, 180 k-points, cell with vacuum) on 4 vCPUs (Intel Xeon), summing to 7.3 min.", "r²SCAN single point, 3 runs: from 31 s (12 atoms, 1,320 k-points) to 2.4 min (60 atoms, 60 k-points, cell with vacuum) on 16 vCPUs (Intel Xeon), summing to 3.6 min.", "Together these used 3.7 vCPU-hours.", "These runs were for 4 cuts of its faces together."]}}